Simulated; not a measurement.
{"material": "monolayer SnSe on VSe₂", "family": "contacts to monolayer semiconductors", "design": {"channel": "SnSe", "contact": "VSe2", "face": null}, "system": "monolayer SnSe on VSe₂", "channel": "SnSe", "contact": "VSe₂", "contact_structure": "1T", "contact_face": "(0001)", "method": "One unstrained sheet on a slab of the contact, relaxed in r²SCAN+rVV10 by our DFT code, with 0.1 eV of Gaussian smearing, from a structure that the learned potential PET-MAD had chosen and relaxed. The free sheet's HSE06 band edges, with spin–orbit shifts from r²SCAN in VASP, are placed by the electrostatic potential at the sheet's innermost atoms. The values are the cells' weighted mean.", "check_against_measurements": {"summary": "Against published spectra of 18 monolayers on clean conductors (such as those of Bruix et al.), hole barriers were 0.20 eV off (root mean square, and 0.64 at worst), and the change from one channel to another 0.13 eV off, while three monolayer transistors' electron barriers (Xing et al. and Liu et al.) were 0.16 to 0.63 eV under the calculated ones. The change from one contact to another is much less sure: in those spectra it was 0.23 eV off, no better than predicting no change (0.20), and in devices, mostly of thicker flakes that were calculated as one sheet, it was 0.34 eV off against 0.42, a gain that rests on one laboratory's series, with only 5 of 14 large calculated changes measured at half their size or more. One more measured contact gave no result, as its relaxation didn't settle. A later comparison, with one spectrum each of MoSSe, WSSe, PtTe₂, phosphorene, arsenene and PbI₂ (such as that of Sakano et al.), was worse: their hole barriers were 0.38 eV off (0.73 for phosphorene), and a change of channel 0.41 eV, against 0.73 for predicting none. Beyond those, only the dichalcogenides of Mo and W, PtSe₂, InSe and GaSe were compared. The other properties, the metallic compounds and most of the other contacts weren't.", "properties": {"electron barrier": {"bar": "missed, with an error of 0.23 eV in a change of contact in spectra, against 0.20 for predicting no change, though it met the bar in devices and, over all the spectra, for a change of channel", "least_change_taken_as_resolved": "0.45 eV"}, "hole barrier": {"bar": "missed, with an error of 0.23 eV in a change of contact in spectra, against 0.20 for predicting no change, though it met the bar in devices and, over all the spectra, for a change of channel", "least_change_taken_as_resolved": "0.45 eV"}}, "failed": {"a barrier's change between two contacts, against spectra": "an error in a change of 0.23 eV, against a bar of 0.40 and 0.20 for predicting no change, though it beat that against devices"}}, "limits": "This is an ideal, clean and static contact to an undoped sheet, unlike a metal that is evaporated straight onto one. The free sheet's edges are moved rigidly, which leaves out the contact's screening of the gap and the mixing of their states. Barriers read from transistors can be far lower. Only pure Fe, Co and Ni have spin, and no charge density wave is looked for, though a contact's free top layer can relax into one. The sheet can shift one thin slab's work function by up to about 0.3 eV.", "definitions": "The electron barrier is the sheet's conduction edge less the Fermi level, and the hole barrier the Fermi level less its valence edge. The spacing is between the two facing planes of atoms. The work of separation parts the two without letting either relax.", "free_sheet": {"structure": "puckered", "lattice_A": [4.163, 4.5], "ionisation_energy_eV": 4.752, "electron_affinity_eV": 3.206}, "values": {"electron_barrier_eV": 1.424, "hole_barrier_eV": 0.121, "work_function_of_slab_underside_eV": 5.225, "vacuum_level_change_on_adding_sheet_eV": -0.491, "rigid_work_of_separation_J_per_m2": 0.37, "spacing_between_outer_planes_A": 3.232}, "cells": [{"contact_thickness": "2 layers", "contact_strains": [-0.0004, -0.0255], "area_A2": 168.62, "weight": 0.602, "values": {"electron_barrier_eV": 1.41, "hole_barrier_eV": 0.135, "work_function_of_slab_underside_eV": 5.183, "vacuum_level_change_on_adding_sheet_eV": -0.466, "rigid_work_of_separation_J_per_m2": 0.37, "spacing_between_outer_planes_A": 3.249}, "largest_force_eV_per_A": 0.014, "structure_from_learned_potential": {"cell_A": [[4.163, 9.0, 0.0], [-16.653, 4.5, 0.0], [0.0, 0.0, 29.704]], "symbols": ["Sn", "Sn", "Se", "Se", "Sn", "Sn", "Se", "Se", "Sn", "Sn", "Se", "Se", "Sn", "Sn", "Se", "Se", "Sn", "Sn", "Se", "Se", "Sn", "Sn", "Se", "Se", "Sn", "Sn", "Se", "Se", "Sn", "Sn", "Se", "Se", "Sn", "Sn", "Se", "Se", "Se", "Se", "Se", "Se", "Se", "Se", "Se", "Se", "Se", "Se", "Se", "Se", "Se", "Se", "Se", "Se", "Se", "Se", "V", "V", "V", "V", "V", "V", "V", "V", "V", "V", "V", "V", "V", "V", "V", "V", "V", "V", "Se", "Se", "Se", "Se", "Se", "Se", "Se", "Se", "Se", "Se", "Se", "Se", "Se", "Se", "Se", "Se", "Se", "Se", "Se", "Se", "Se", "Se", "Se", "Se", "Se", "Se", "Se", "Se", "Se", "Se", "Se", "Se", "Se", "Se", "Se", "Se", "V", "V", "V", "V", "V", "V", "V", "V", "V", "V", "V", "V", "V", "V", "V", "V", "V", "V", "Se", "Se", "Se", "Se", "Se", "Se", "Se", "Se", "Se", "Se", "Se", "Se", "Se", "Se", "Se", "Se", "Se", "Se"], "positions_A": [[-22.112, 13.334, 19.815], [-20.01, 15.551, 22.696], [-22.104, 13.679, 22.522], [-20.006, 15.873, 20.004], [-22.096, 17.784, 19.838], [-20.018, 20.064, 22.671], [-22.096, 18.154, 22.525], [-20.031, 20.425, 19.984], [-17.938, 13.294, 19.771], [-15.872, 15.54, 22.674], [-17.934, 13.646, 22.475], [-15.876, 15.88, 19.982], [-17.937, 17.759, 19.72], [-15.871, 20.066, 22.64], [-17.946, 18.184, 22.41], [-15.871, 20.438, 19.956], [-13.81, 13.254, 19.746], [-11.74, 15.54, 22.69], [-13.809, 13.652, 22.446], [-11.72, 15.854, 19.997], [-13.794, 17.744, 19.727], [-11.716, 20.028, 22.636], [-13.801, 18.164, 22.415], [-11.712, 20.362, 19.95], [-9.629, 8.772, 19.769], [-7.555, 11.058, 22.704], [-9.636, 9.165, 22.465], [-7.548, 11.405, 20.019], [-9.647, 13.287, 19.861], [-7.545, 15.544, 22.697], [-9.645, 13.654, 22.554], [-7.532, 15.835, 20.002], [-9.62, 17.723, 19.742], [-7.57, 20.032, 22.662], [-9.632, 18.127, 22.423], [-7.57, 20.386, 19.974], [0.022, 0.044, 16.505], [1.409, 3.048, 16.494], [-1.835, 2.795, 16.521], [-5.104, 2.539, 16.518], [-8.348, 2.282, 16.471], [2.79, 6.045, 16.509], [-0.458, 5.791, 16.51], [-3.707, 5.529, 16.501], [-6.955, 5.28, 16.482], [-10.181, 5.035, 16.46], [-13.397, 4.788, 16.468], [0.928, 8.795, 16.531], [-2.322, 8.537, 16.501], [-5.56, 8.28, 16.47], [-8.794, 8.039, 16.462], [-12.018, 7.798, 16.475], [-7.399, 11.029, 16.447], [-10.62, 10.788, 16.474], [-0.141, 1.953, 14.938], [1.242, 4.959, 14.934], [-1.997, 4.693, 14.941], [-5.245, 4.432, 14.928], [-8.481, 4.182, 14.896], [2.622, 7.956, 14.949], [-0.603, 7.696, 14.948], [-3.845, 7.422, 14.923], [-7.101, 7.173, 14.903], [-10.341, 6.944, 14.895], [-13.56, 6.705, 14.909], [-3.391, 1.699, 14.961], [-2.465, 10.439, 14.928], [-5.698, 10.176, 14.885], [-8.945, 9.939, 14.881], [-12.183, 9.709, 14.912], [-11.711, 3.933, 14.884], [-10.791, 12.694, 14.913], [-1.695, 0.854, 13.386], [-0.303, 3.852, 13.372], [-3.537, 3.588, 13.378], [-6.774, 3.332, 13.351], [-10.018, 3.086, 13.324], [1.085, 6.858, 13.374], [-2.143, 6.593, 13.37], [-5.388, 6.331, 13.355], [-8.636, 6.087, 13.334], [-11.877, 5.846, 13.331], [-15.114, 5.604, 13.356], [-0.757, 9.595, 13.38], [-3.993, 9.328, 13.349], [-7.245, 9.079, 13.329], [-10.494, 8.847, 13.332], [-13.726, 8.608, 13.352], [-9.104, 11.849, 13.329], [-12.345, 11.61, 13.358], [0.0, 0.0, 10.14], [1.388, 3.0, 10.14], [-1.85, 2.75, 10.14], [-5.088, 2.5, 10.14], [-8.326, 2.25, 10.14], [2.775, 6.0, 10.14], [-0.463, 5.75, 10.14], [-3.701, 5.5, 10.14], [-6.939, 5.25, 10.14], [-10.177, 5.0, 10.14], [-13.415, 4.75, 10.14], [0.925, 8.75, 10.14], [-2.313, 8.5, 10.14], [-5.551, 8.25, 10.14], [-8.789, 8.0, 10.14], [-12.027, 7.75, 10.14], [-7.401, 11.001, 10.14], [-10.639, 10.751, 10.14], [-0.154, 1.917, 8.572], [1.234, 4.917, 8.572], [-2.005, 4.667, 8.572], [-5.242, 4.417, 8.572], [-8.48, 4.167, 8.572], [2.621, 7.917, 8.572], [-0.617, 7.667, 8.572], [-3.855, 7.417, 8.572], [-7.093, 7.167, 8.572], [-10.331, 6.917, 8.572], [-13.569, 6.667, 8.572], [-3.392, 1.667, 8.572], [-2.467, 10.417, 8.572], [-5.705, 10.167, 8.572], [-8.943, 9.917, 8.572], [-12.181, 9.667, 8.572], [-11.718, 3.917, 8.572], [-10.793, 12.667, 8.572], [-1.696, 0.833, 7.0], [-0.308, 3.834, 7.0], [-3.546, 3.584, 7.0], [-6.784, 3.334, 7.0], [-10.022, 3.084, 7.0], [1.079, 6.834, 7.0], [-2.159, 6.584, 7.0], [-5.397, 6.334, 7.0], [-8.635, 6.084, 7.0], [-11.873, 5.834, 7.0], [-15.111, 5.584, 7.0], [-0.771, 9.584, 7.0], [-4.009, 9.334, 7.0], [-7.247, 9.084, 7.0], [-10.485, 8.834, 7.0], [-13.723, 8.584, 7.0], [-9.097, 11.834, 7.0], [-12.335, 11.584, 7.0]]}, "structure_after_dft": {"cell_A": [[4.163, 9.0, 0.0], [-16.653, 4.5, 0.0], [0.0, 0.0, 29.704]], "symbols": ["Sn", "Sn", "Se", "Se", "Sn", "Sn", "Se", "Se", "Sn", "Sn", "Se", "Se", "Sn", "Sn", "Se", "Se", "Sn", "Sn", "Se", "Se", "Sn", "Sn", "Se", "Se", "Sn", "Sn", "Se", "Se", "Sn", "Sn", "Se", "Se", "Sn", "Sn", "Se", "Se", "Se", "Se", "Se", "Se", "Se", "Se", "Se", "Se", "Se", "Se", "Se", "Se", "Se", "Se", "Se", "Se", "Se", "Se", "V", "V", "V", "V", "V", "V", "V", "V", "V", "V", "V", "V", "V", "V", "V", "V", "V", "V", "Se", "Se", "Se", "Se", "Se", "Se", "Se", "Se", "Se", "Se", "Se", "Se", "Se", "Se", "Se", "Se", "Se", "Se", "Se", "Se", "Se", "Se", "Se", "Se", "Se", "Se", "Se", "Se", "Se", "Se", "Se", "Se", "Se", "Se", "Se", "Se", "V", "V", "V", "V", "V", "V", "V", "V", "V", "V", "V", "V", "V", "V", "V", "V", "V", "V", "Se", "Se", "Se", "Se", "Se", "Se", "Se", "Se", "Se", "Se", "Se", "Se", "Se", "Se", "Se", "Se", "Se", "Se"], "positions_A": [[-22.114, 13.355, 19.753], [-19.994, 15.532, 22.654], [-22.103, 13.683, 22.459], [-19.982, 15.871, 19.976], [-22.092, 17.757, 19.753], [-20.022, 20.062, 22.584], [-22.091, 18.152, 22.431], [-20.031, 20.444, 19.903], [-17.926, 13.31, 19.704], [-15.867, 15.542, 22.625], [-17.921, 13.644, 22.406], [-15.868, 15.895, 19.945], [-17.934, 17.781, 19.672], [-15.863, 20.07, 22.576], [-17.942, 18.201, 22.355], [-15.865, 20.46, 19.898], [-13.825, 13.286, 19.695], [-11.737, 15.532, 22.639], [-13.811, 13.659, 22.393], [-11.726, 15.85, 19.952], [-13.789, 17.765, 19.682], [-11.705, 20.014, 22.569], [-13.797, 18.169, 22.367], [-11.707, 20.371, 19.891], [-9.653, 8.776, 19.696], [-7.561, 11.035, 22.659], [-9.646, 9.162, 22.39], [-7.558, 11.408, 19.984], [-9.669, 13.281, 19.784], [-7.545, 15.516, 22.623], [-9.651, 13.651, 22.472], [-7.53, 15.818, 19.934], [-9.624, 17.701, 19.661], [-7.582, 20.011, 22.6], [-9.634, 18.112, 22.341], [-7.594, 20.397, 19.926], [0.031, 0.049, 16.484], [1.413, 3.057, 16.473], [-1.842, 2.796, 16.493], [-5.113, 2.546, 16.492], [-8.352, 2.291, 16.448], [2.797, 6.061, 16.494], [-0.465, 5.797, 16.492], [-3.718, 5.526, 16.479], [-6.958, 5.285, 16.456], [-10.178, 5.051, 16.423], [-13.386, 4.798, 16.431], [0.928, 8.802, 16.511], [-2.333, 8.54, 16.468], [-5.57, 8.275, 16.425], [-8.791, 8.043, 16.426], [-12.009, 7.813, 16.454], [-7.392, 11.034, 16.422], [-10.607, 10.796, 16.456], [-0.137, 1.963, 14.913], [1.243, 4.986, 14.917], [-2.011, 4.7, 14.911], [-5.267, 4.436, 14.885], [-8.49, 4.197, 14.858], [2.627, 7.974, 14.921], [-0.61, 7.712, 14.924], [-3.863, 7.418, 14.888], [-7.124, 7.172, 14.852], [-10.35, 6.968, 14.849], [-13.546, 6.728, 14.878], [-3.411, 1.706, 14.929], [-2.481, 10.448, 14.897], [-5.695, 10.179, 14.851], [-8.933, 9.947, 14.848], [-12.176, 9.736, 14.887], [-11.701, 3.942, 14.851], [-10.776, 12.7, 14.881], [-1.698, 0.871, 13.364], [-0.303, 3.869, 13.358], [-3.541, 3.596, 13.35], [-6.781, 3.34, 13.316], [-10.018, 3.096, 13.291], [1.082, 6.879, 13.355], [-2.144, 6.602, 13.347], [-5.393, 6.336, 13.316], [-8.648, 6.099, 13.288], [-11.884, 5.869, 13.296], [-15.112, 5.625, 13.335], [-0.765, 9.606, 13.352], [-3.995, 9.336, 13.317], [-7.245, 9.092, 13.293], [-10.499, 8.874, 13.301], [-13.73, 8.637, 13.335], [-9.102, 11.864, 13.298], [-12.345, 11.633, 13.332], [0.0, 0.0, 10.209], [1.388, 3.0, 10.209], [-1.85, 2.75, 10.209], [-5.088, 2.5, 10.209], [-8.326, 2.25, 10.209], [2.775, 6.0, 10.209], [-0.463, 5.75, 10.209], [-3.701, 5.5, 10.209], [-6.939, 5.25, 10.209], [-10.177, 5.0, 10.209], [-13.415, 4.75, 10.209], [0.925, 8.75, 10.209], [-2.313, 8.5, 10.209], [-5.551, 8.25, 10.209], [-8.789, 8.0, 10.209], [-12.027, 7.75, 10.209], [-7.401, 11.001, 10.209], [-10.639, 10.751, 10.209], [-0.154, 1.917, 8.65], [1.234, 4.917, 8.65], [-2.005, 4.667, 8.65], [-5.242, 4.417, 8.65], [-8.48, 4.167, 8.65], [2.621, 7.917, 8.65], [-0.617, 7.667, 8.65], [-3.855, 7.417, 8.65], [-7.093, 7.167, 8.65], [-10.331, 6.917, 8.65], [-13.569, 6.667, 8.65], [-3.392, 1.667, 8.65], [-2.467, 10.417, 8.65], [-5.705, 10.167, 8.65], [-8.943, 9.917, 8.65], [-12.181, 9.667, 8.65], [-11.718, 3.917, 8.65], [-10.793, 12.667, 8.65], [-1.696, 0.833, 7.07], [-0.308, 3.834, 7.07], [-3.546, 3.584, 7.07], [-6.784, 3.334, 7.07], [-10.022, 3.084, 7.07], [1.079, 6.834, 7.07], [-2.159, 6.584, 7.07], [-5.397, 6.334, 7.07], [-8.635, 6.084, 7.07], [-11.873, 5.834, 7.07], [-15.111, 5.584, 7.07], [-0.771, 9.584, 7.07], [-4.009, 9.334, 7.07], [-7.247, 9.084, 7.07], [-10.485, 8.834, 7.07], [-13.723, 8.584, 7.07], [-9.097, 11.834, 7.07], [-12.335, 11.584, 7.07]]}}, {"contact_thickness": "2 layers", "contact_strains": [0.0396, -0.0005], "area_A2": 149.88, "weight": 0.398, "values": {"electron_barrier_eV": 1.446, "hole_barrier_eV": 0.099, "work_function_of_slab_underside_eV": 5.287, "vacuum_level_change_on_adding_sheet_eV": -0.528, "rigid_work_of_separation_J_per_m2": 0.369, "spacing_between_outer_planes_A": 3.208}, "largest_force_eV_per_A": 0.026, "structure_from_learned_potential": {"cell_A": [[8.326, 9.0, 0.0], [-8.326, 9.0, 0.0], [0.0, 0.0, 29.402]], "symbols": ["Sn", "Sn", "Se", "Se", "Sn", "Sn", "Se", "Se", "Sn", "Sn", "Se", "Se", "Sn", "Sn", "Se", "Se", "Sn", "Sn", "Se", "Se", "Sn", "Sn", "Se", "Se", "Sn", "Sn", "Se", "Se", "Sn", "Sn", "Se", "Se", "Se", "Se", "Se", "Se", "Se", "Se", "Se", "Se", "Se", "Se", "Se", "Se", "Se", "Se", "Se", "V", "V", "V", "V", "V", "V", "V", "V", "V", "V", "V", "V", "V", "V", "V", "Se", "Se", "Se", "Se", "Se", "Se", "Se", "Se", "Se", "Se", "Se", "Se", "Se", "Se", "Se", "Se", "Se", "Se", "Se", "Se", "Se", "Se", "Se", "Se", "Se", "Se", "Se", "Se", "Se", "Se", "V", "V", "V", "V", "V", "V", "V", "V", "V", "V", "V", "V", "V", "V", "V", "Se", "Se", "Se", "Se", "Se", "Se", "Se", "Se", "Se", "Se", "Se", "Se", "Se", "Se", "Se"], "positions_A": [[0.467, 13.249, 19.426], [2.568, 15.518, 22.342], [0.472, 13.676, 22.122], [2.593, 15.867, 19.657], [0.505, 17.801, 19.545], [2.603, 20.023, 22.392], [0.518, 18.141, 22.254], [2.604, 20.349, 19.698], [4.624, 8.811, 19.559], [6.726, 11.026, 22.402], [4.61, 9.143, 22.267], [6.729, 11.282, 19.703], [4.631, 13.193, 19.443], [6.716, 15.474, 22.351], [4.636, 13.586, 22.13], [6.717, 15.804, 19.667], [4.669, 17.72, 19.442], [6.713, 20.024, 22.372], [4.67, 18.13, 22.149], [6.716, 20.398, 19.682], [4.652, 22.26, 19.429], [6.72, 24.57, 22.352], [4.644, 22.689, 22.126], [6.726, 24.946, 19.668], [8.825, 13.203, 19.444], [10.869, 15.532, 22.346], [8.808, 13.599, 22.132], [10.85, 15.884, 19.66], [8.771, 17.731, 19.458], [10.836, 20.025, 22.394], [8.765, 18.132, 22.164], [10.841, 20.334, 19.698], [4.996, 8.94, 16.23], [3.331, 5.94, 16.235], [1.651, 2.958, 16.233], [-0.008, -0.058, 16.23], [3.337, 11.959, 16.229], [1.67, 8.941, 16.247], [0.001, 5.95, 16.245], [-1.67, 2.962, 16.22], [1.657, 14.942, 16.236], [0.006, 11.952, 16.247], [-1.667, 8.945, 16.269], [-3.337, 5.951, 16.246], [-1.668, 14.936, 16.232], [-3.339, 11.952, 16.25], [-5.008, 8.943, 16.252], [3.323, 9.965, 14.714], [1.667, 6.952, 14.71], [-0.002, 3.979, 14.697], [6.658, 9.975, 14.708], [1.661, 12.96, 14.704], [-0.006, 9.953, 14.73], [-1.668, 6.964, 14.724], [-3.334, 3.979, 14.695], [-0.005, 15.944, 14.704], [-1.668, 12.95, 14.713], [-3.329, 9.951, 14.732], [-5.004, 6.955, 14.715], [4.994, 6.94, 14.704], [3.33, 3.956, 14.707], [-6.66, 9.965, 14.716], [3.329, 7.977, 13.19], [1.666, 4.981, 13.179], [-0.0, 1.977, 13.187], [6.658, 7.975, 13.189], [1.659, 10.971, 13.194], [-0.003, 7.981, 13.198], [-1.668, 4.992, 13.18], [4.992, 10.977, 13.186], [-0.005, 13.971, 13.182], [-1.668, 10.968, 13.202], [-3.333, 7.982, 13.201], [3.325, 13.985, 13.18], [-3.331, 13.969, 13.182], [-4.994, 10.971, 13.196], [-6.664, 7.978, 13.192], [4.996, 9.0, 10.059], [3.33, 6.0, 10.059], [1.665, 3.0, 10.059], [0.0, 0.0, 10.059], [3.33, 12.001, 10.059], [1.665, 9.0, 10.059], [0.0, 6.0, 10.059], [-1.665, 3.0, 10.059], [1.665, 15.001, 10.059], [0.0, 12.001, 10.059], [-1.665, 9.0, 10.059], [-3.33, 6.0, 10.059], [-1.665, 15.001, 10.059], [-3.33, 12.001, 10.059], [-4.996, 9.0, 10.059], [3.33, 10.001, 8.536], [1.665, 7.0, 8.536], [0.0, 4.0, 8.536], [6.661, 10.001, 8.536], [1.665, 13.001, 8.536], [0.0, 10.001, 8.536], [-1.665, 7.0, 8.536], [-3.33, 4.0, 8.536], [0.0, 16.001, 8.536], [-1.665, 13.001, 8.536], [-3.33, 10.001, 8.536], [-4.996, 7.0, 8.536], [4.996, 7.0, 8.536], [3.33, 4.0, 8.536], [-6.661, 10.001, 8.536], [3.33, 8.0, 7.0], [1.665, 5.0, 7.0], [0.0, 2.0, 7.0], [6.661, 8.0, 7.0], [1.665, 11.001, 7.0], [0.0, 8.0, 7.0], [-1.665, 5.0, 7.0], [4.996, 11.001, 7.0], [0.0, 14.001, 7.0], [-1.665, 11.001, 7.0], [-3.33, 8.0, 7.0], [3.33, 14.001, 7.0], [-3.33, 14.001, 7.0], [-4.996, 11.001, 7.0], [-6.661, 8.0, 7.0]]}, "structure_after_dft": {"cell_A": [[8.326, 9.0, 0.0], [-8.326, 9.0, 0.0], [0.0, 0.0, 29.402]], "symbols": ["Sn", "Sn", "Se", "Se", "Sn", "Sn", "Se", "Se", "Sn", "Sn", "Se", "Se", "Sn", "Sn", "Se", "Se", "Sn", "Sn", "Se", "Se", "Sn", "Sn", "Se", "Se", "Sn", "Sn", "Se", "Se", "Sn", "Sn", "Se", "Se", "Se", "Se", "Se", "Se", "Se", "Se", "Se", "Se", "Se", "Se", "Se", "Se", "Se", "Se", "Se", "V", "V", "V", "V", "V", "V", "V", "V", "V", "V", "V", "V", "V", "V", "V", "Se", "Se", "Se", "Se", "Se", "Se", "Se", "Se", "Se", "Se", "Se", "Se", "Se", "Se", "Se", "Se", "Se", "Se", "Se", "Se", "Se", "Se", "Se", "Se", "Se", "Se", "Se", "Se", "Se", "Se", "V", "V", "V", "V", "V", "V", "V", "V", "V", "V", "V", "V", "V", "V", "V", "Se", "Se", "Se", "Se", "Se", "Se", "Se", "Se", "Se", "Se", "Se", "Se", "Se", "Se", "Se"], "positions_A": [[0.453, 13.276, 19.413], [2.576, 15.501, 22.329], [0.464, 13.675, 22.111], [2.597, 15.864, 19.652], [0.526, 17.805, 19.518], [2.619, 20.023, 22.338], [0.529, 18.152, 22.217], [2.624, 20.358, 19.647], [4.611, 8.819, 19.511], [6.732, 11.015, 22.392], [4.609, 9.157, 22.213], [6.737, 11.305, 19.706], [4.627, 13.205, 19.414], [6.728, 15.456, 22.327], [4.638, 13.582, 22.1], [6.724, 15.799, 19.653], [4.682, 17.723, 19.436], [6.719, 20.023, 22.334], [4.674, 18.123, 22.133], [6.721, 20.383, 19.649], [4.671, 22.274, 19.384], [6.723, 24.56, 22.36], [4.656, 22.685, 22.084], [6.73, 24.975, 19.688], [8.83, 13.211, 19.407], [10.88, 15.514, 22.32], [8.822, 13.594, 22.096], [10.857, 15.892, 19.644], [8.764, 17.742, 19.449], [10.836, 20.02, 22.36], [8.769, 18.127, 22.149], [10.828, 20.353, 19.673], [5.026, 8.936, 16.175], [3.358, 5.837, 16.245], [1.596, 2.866, 16.197], [-0.042, -0.031, 16.215], [3.385, 11.866, 16.209], [1.641, 8.86, 16.215], [-0.004, 5.972, 16.244], [-1.671, 3.044, 16.25], [1.616, 14.865, 16.231], [0.01, 11.952, 16.254], [-1.652, 8.994, 16.298], [-3.332, 5.963, 16.22], [-1.66, 14.969, 16.291], [-3.324, 11.92, 16.22], [-4.982, 8.851, 16.243], [3.255, 9.663, 14.72], [1.793, 6.737, 14.725], [-0.101, 4.143, 14.656], [6.673, 10.27, 14.634], [1.78, 12.729, 14.723], [-0.078, 10.091, 14.688], [-1.604, 7.219, 14.662], [-3.312, 4.08, 14.675], [-0.111, 16.077, 14.679], [-1.594, 13.195, 14.672], [-3.296, 9.956, 14.703], [-5.129, 6.706, 14.739], [5.019, 6.921, 14.69], [3.241, 3.664, 14.738], [-6.572, 9.711, 14.726], [3.33, 7.869, 13.124], [1.686, 4.91, 13.146], [0.038, 2.012, 13.201], [6.635, 8.028, 13.175], [1.68, 10.904, 13.151], [0.046, 8.009, 13.205], [-1.682, 5.072, 13.135], [4.957, 10.991, 13.198], [0.032, 13.99, 13.199], [-1.677, 11.022, 13.182], [-3.354, 7.97, 13.219], [3.299, 13.916, 13.122], [-3.346, 13.935, 13.211], [-5.007, 10.874, 13.145], [-6.672, 7.9, 13.142], [4.996, 9.0, 10.092], [3.33, 6.0, 10.092], [1.665, 3.0, 10.092], [0.0, 0.0, 10.092], [3.33, 12.001, 10.092], [1.665, 9.0, 10.092], [0.0, 6.0, 10.092], [-1.665, 3.0, 10.092], [1.665, 15.001, 10.092], [0.0, 12.001, 10.092], [-1.665, 9.0, 10.092], [-3.33, 6.0, 10.092], [-1.665, 15.001, 10.092], [-3.33, 12.001, 10.092], [-4.996, 9.0, 10.092], [3.33, 10.001, 8.57], [1.665, 7.0, 8.57], [0.0, 4.0, 8.57], [6.661, 10.001, 8.57], [1.665, 13.001, 8.57], [0.0, 10.001, 8.57], [-1.665, 7.0, 8.57], [-3.33, 4.0, 8.57], [0.0, 16.001, 8.57], [-1.665, 13.001, 8.57], [-3.33, 10.001, 8.57], [-4.996, 7.0, 8.57], [4.996, 7.0, 8.57], [3.33, 4.0, 8.57], [-6.661, 10.001, 8.57], [3.33, 8.0, 7.032], [1.665, 5.0, 7.032], [0.0, 2.0, 7.032], [6.661, 8.0, 7.032], [1.665, 11.001, 7.032], [0.0, 8.0, 7.032], [-1.665, 5.0, 7.032], [4.996, 11.001, 7.032], [0.0, 14.001, 7.032], [-1.665, 11.001, 7.032], [-3.33, 8.0, 7.032], [3.33, 14.001, 7.032], [-3.33, 14.001, 7.032], [-4.996, 11.001, 7.032], [-6.661, 8.0, 7.032]]}}], "notes_on_the_results": {"notes": ["in the second cell, the contact's top layer has distorted, by up to 0.33 Å, as in a charge density wave that fits this cell or by the sheet's pull, while the slab's bottom was held flat, so the barriers and the step in the vacuum level include any change that this makes in the contact", "in the slab's own method the sheet's valence edge lies at −0.03 eV from the Fermi level, so with 0.1 eV of smearing holes enter that band and hold the Fermi level there; the hole barrier uses HSE06's edge with its spin–orbit shift, which lies at −0.10 eV from that one"]}, "run_times": ["starting structure from the learned potential PET-MAD, 2 runs (122 to 144 atoms): 45 to 49 s each on 16 vCPUs (AMD EPYC).", "r²SCAN+rVV10 relaxation in our DFT code, 2 runs (122 to 144 atoms): 718 to 2,040 s each on 60 vCPUs (AMD EPYC).", "r²SCAN+rVV10 single point in our DFT code, 2 runs (122 to 144 atoms): 194 to 251 s each on 60 vCPUs (AMD EPYC).", "r²SCAN+rVV10 single points on the whole and its two parts in our DFT code, 2 runs (122 to 144 atoms): 332 to 333 s each on 60 vCPUs (AMD EPYC)."]}